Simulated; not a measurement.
{"formula": "C15H8OCl4", "space_group": "P1", "property": "Bader charges", "method": {"name": "r²SCAN+rVV10, with Bader's analysis of the density", "program": "our DFT code", "known_error": "In our tests on over 100 crystals, our DFT code's and VASP's mean charges of an element differed by 0.01 e in the median, and by about 0.3 e at most, in perchlorates, where our DFT code's match a calculation with all the electrons."}, "notes": ["Sites are numbered by element in the order of the structure's list, and are given only where an element's atoms differ by 0.05 e or more.", "A Bader charge is not an oxidation state: in a salt it's usually smaller, and in an alloy it also counts how the atoms share the space.", "Our own script averages the atoms' charges, and gives any maximum of the density on a bond between two like atoms of a non-metal or metalloid to those atoms.", "The remaining notes are on the crystal's structure and ground state.", "In a crystal of molecules, the gap in r²SCAN+rVV10 was typically 35 to 45% narrower than by G₀W₀ in our tests."], "values": {"mean_charges_e": {"C": 0.09, "H": 0.08, "O": -1.18, "Cl": -0.21}, "charges_of_unlike_sites_e": {"C1": -0.04, "C2": 0.1, "C3": 0.01, "C4": 1.02, "C5": 0.14, "C6": 0.1, "C7": 0.03, "C8": 0.03, "C9": -0.01, "C10": 0.02, "C11": 0.01, "C12": -0.03, "C13": 0.03, "C14": 0.01, "C15": -0.03, "H1": 0.07, "H2": 0.11, "H3": 0.07, "H4": 0.09, "H5": 0.1, "H6": 0.05, "H7": 0.09, "H8": 0.06, "Cl1": -0.18, "Cl2": -0.22, "Cl3": -0.25, "Cl4": -0.2}, "mean_basin_volumes_Å3": {"C": 9.9, "H": 6.3, "O": 17.9, "Cl": 28.7}}, "structure": {"cell": {"a": 3.724, "b": 6.7, "c": 13.606, "alpha": 98.74, "beta": 97.06, "gamma": 92.32}, "sites": [["C", "1a", 0, 0, 0], ["C", "1a", 0.0126, 0.8698, 0.4639], ["C", "1a", 0.0906, 0.864, 0.2619], ["C", "1a", 0.1249, 0.8446, 0.1519], ["C", "1a", 0.1561, 0.0432, 0.4336], ["C", "1a", 0.1936, 0.0377, 0.332], ["C", "1a", 0.6126, 0.4728, 0.9249], ["C", "1a", 0.6407, 0.4365, 0.8228], ["C", "1a", 0.7251, 0.3296, 0.9831], ["C", "1a", 0.7833, 0.2618, 0.7784], ["C", "1a", 0.8694, 0.1507, 0.9411], ["C", "1a", 0.8978, 0.1207, 0.838], ["C", "1a", 0.9134, 0.6951, 0.3951], ["C", "1a", 0.9544, 0.6934, 0.2955], ["C", "1a", 0.9788, 0.0018, 0.0984], ["H", "1a", 0.1306, 0.8749, 0.9608], ["H", "1a", 0.4992, 0.6085, 0.9588], ["H", "1a", 0.7002, 0.3598, 0.0624], ["H", "1a", 0.8066, 0.2385, 0.6991], ["H", "1a", 0.8042, 0.5631, 0.4209], ["H", "1a", 0.8461, 0.1205, 0.1409], ["H", "1a", 0.8774, 0.559, 0.2407], ["H", "1a", 1.0153, 0.9848, 0.8052], ["O", "1a", 0.2604, 0.6939, 0.1123], ["Cl", "1a", 0.2841, 0.2574, 0.5193], ["Cl", "1a", 0.3841, 0.2496, 0.2952], ["Cl", "1a", 0.4874, 0.6121, 0.7485], ["Cl", "1a", 0.9527, 0.8667, 0.587]], "relaxed_in": "r²SCAN+rVV10", "starting_structure": "a measured one from the Crystallography Open Database"}, "ground_state": {"method": "r²SCAN+rVV10", "program": "our DFT code", "energy_above_hull_meV_per_atom": 252, "magnetic_order": "none"}, "notes_on_the_results": {"notes": ["The remaining notes are on the crystal's structure and ground state.", "Its volume ends 7% smaller than in the measured structure from which it began. The calculation leaves out thermal and zero-point expansion."]}, "run_times": {"this_property": ["Our DFT code, r²SCAN+rVV10 single point with Bader charges (28 atoms, 140 k-points): 27 s on 16 vCPUs (AMD EPYC)."]}}